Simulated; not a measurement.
{"formula": "AgAs2O6", "space_group": "C2/m", "property": "relaxed structure and formation energy", "method": {"name": "r²SCAN", "program": "dft", "known_error": "On oxides and halides in our tests, it missed measured formation enthalpies by 0.07 eV per atom and volumes by 1% on average. Its competing phases and elements may have used one too. Put on one zero, their energies agreed within 0.13 meV per atom in nine of ten, but about one magnetic run in fifty ended in another state."}, "notes": ["A learned potential took the relaxation's first steps, and DFT finished it. No distortion of lower symmetry was looked for, except any that an order of spins or orbitals brings, so the crystal may be unstable against one.", "The hull is built from a list of measured and predicted phases of these elements, in the same method. Most of those were relaxed by a learned potential and then loosely by DFT, which in a few left the potential's cell as it was.", "In our tests the cohesive energies of 22 transition metals missed by 0.4 eV per atom on average, and a compound carries its elements' errors in proportion.", "A label such as O1 counts that element's sites, in the structure's order.", "The formation energy is relative to fcc Ag, black As (not its usual form) and O₂ molecules.", "Its gap is called direct or indirect in the zone of the magnetic cell, which is twice as large as the crystal's primitive cell and folds its bands.", "r²SCAN can choose the wrong magnetic order, or give one to a crystal that really has none."], "caution": "Some of these results are doubtful; see the notes after them.", "structure": {"cell": {"a": 4.834, "b": 8.463, "c": 4.86, "beta": 95.47}, "sites": [["Ag", "2a", 0, 0, 0], ["As", "4h", 0, 0.3299, 0.5], ["O", "4i", 0.3567, 0, 0.2917], ["O", "8j", 0.2088, 0.1877, 0.7113]], "relaxed_in": "r²SCAN", "before_relaxation": {"source": "a calculated one, made by putting other elements into a structure from the Materials Project or the Crystallography Open Database and relaxing it with the learned potential PET-OMat", "space_group": "P-31m", "cell": {"a": 4.934, "c": 4.929}, "sites": [["Ag", "1a", 0, 0, 0], ["As", "2d", "1/3", "2/3", 0.5], ["O", "6k", 0.3745, 0, 0.2899]]}}, "values": {"formation_energy_eV_per_atom": -1.041, "energy_above_hull_meV_per_atom": 7, "cohesive_energy_eV_per_atom": 3.89, "band_gap_eV": 0.19, "gap_is_direct": false, "least_direct_gap_eV": 0.52, "density_g_per_cm3": 5.94, "volume_Å3_per_atom": 10.99, "magnetic_order": "antiferromagnetic", "kind_of_order_is_decided_in_this_method": false, "net_moment_μB_per_formula_unit": 0.0, "dimensions_of_bonding": 3, "is_polar": false, "nearest_neighbours_Å": {"As–O": 1.82, "Ag–O": 2.13}, "neighbours": {"Ag": "6 O (2 at 2.13 and 4 at 2.40 Å, the nearest two 180° apart) [AgO₆ octahedron, uneven bonds, angles 83 to 97°]", "As": "6 O (2 at 1.82, 2 at 1.83 and 2 at 1.86 Å) [AsO₆ octahedron, angles 78 to 97°]", "O1": "2 As at 1.86 Å (102° apart) and 1 Ag at 2.13 Å", "O2": "2 As at 1.82 and 1.83 Å (99° apart) and 1 Ag at 2.40 Å"}, "lowest_mixture_of_other_formulas": [{"formula": "AgAsO3", "space_group": "R-3", "share_of_atoms": 0.556, "formation_energy_eV_per_atom": -0.987, "structure_is_from": "the Materials Project"}, {"formula": "As2O5", "space_group": "P2_12_12_1", "share_of_atoms": 0.389, "formation_energy_eV_per_atom": -1.209, "structure_is_from": "the Materials Project"}, {"formula": "O2", "space_group": "C2/m", "share_of_atoms": 0.056, "formation_energy_eV_per_atom": -0.028, "structure_is_from": "the Materials Project"}], "energy_above_that_mixture_meV_per_atom": -21}, "notes_on_the_results": {"notes": ["In a separate calculation of its elastic constants at 0 K, a strain lowered the structure's energy, so it came out mechanically unstable. These values are for it undistorted.", "The crystal's relaxation began in space group P-31m with 9 atoms in the primitive cell, and didn't keep that symmetry.", "The crystal lies 7 meV per atom above another structure of this formula, one from our own calculations in space group C2/c. That structure has a formation energy of −1.049 eV per atom and 11.1 Å³ per atom, and is listed with 18 atoms in its primitive cell. On its own mesh of k-points, that structure's gap is 0.6 eV in r²SCAN (a full calculation may find another magnetic order, and a gap that differs by about 1 eV).", "The magnetic order is undecided, since the states that were compared may fill their orbitals differently.", "Against the structure on which the magnetic orders were first compared, the lowest one's relaxation strains the crystal by up to 5.0% and shifts atoms by up to 0.10 Å.", "Without a U, the gap in r²SCAN of a compound with moments on an open d shell can be several times too narrow."]}, "run_times": {"relaxation_and_ground_state": ["r²SCAN single point, 7 runs (9 atoms): from 6 s (5×5×5 k-mesh, spin-polarised) to 14 s (384 k-points, spin-polarised, light settings) on 4 vCPUs (AMD EPYC), summing to 70 s.", "r²SCAN single point, 10 runs (spin-polarised): from 5 s (18 atoms, 196 k-points, light settings) to 23 s (18 atoms, 500 k-points) on 16 vCPUs (AMD EPYC), summing to 2.1 min.", "r²SCAN relaxation, 5 runs (spin-polarised): from 11 s (9 atoms, 8×8×8 k-mesh, 5 steps) to 1.7 min (36 atoms, 128 k-points, 14 steps) on 16 vCPUs (AMD EPYC), summing to 3.5 min.", "r²SCAN single point with band energies, 3 runs (18 atoms, 500 k-points, spin-polarised): from 24 s (bands at 15 k-points) to 32 s (bands at 189 k-points) on 16 vCPUs (AMD EPYC), summing to 82 s.", "Together these used 2.0 vCPU-hours."]}}